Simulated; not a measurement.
{"kind": "the pinning of a ferroelectric domain wall by a point defect", "material": "LiTaO₃", "phase": "the lithium niobate structure (R3c, on hexagonal axes), whose non-polar parent is R-3c", "condition": "on its own relaxed lattice", "wall": "180° wall on (11-20), the Y wall", "defect": "Ta in place of Li, with a charge of +4", "site": "at (0.25, 0.25, 0.25) of the non-polar parent's rhombohedral cell", "method": "Plane-wave PAW DFT at 0 K, with no applied field and no zero-point energy, in our DFT code, whose builds are named with the runs below. The main method is r²SCAN+rVV10, on whose forces the structures were relaxed. The periodic cell has 220 sites and two walls, and is 28 Å long. Its vectors are held at the clean cell's, midway through a step. The defect repeats every 8.9 Å along the wall, one to 81 Å², and every energy is for that area. A uniform background balances its charge, with no correction. Its images make a charged sheet, whose field can attract a wall that is more polarisable than a domain. One wall was put at 4 places, 2.6 Å apart. At each, the defect began on its own site, wherever the switching had carried that, and its diffusion wasn't searched. Deep in a domain the defect lies 9.0 Å or more from either wall. Each time DFT relaxed it, the learned potential PET-MAD then relaxed 11 shaken copies, and DFT tried the lowest other forms that it found, and those from the wall's other places, if any. Switching carries the defect along, and a wall that leaves it behind wasn't calculated. A wall's stated distance leaves out any slide or lean of under a fifth of a step. At its lowest place, the host's moves and any empty site count from a clean cell whose wall lies only about there, which can shift them by 0.1 Å or more. A climbing elastic band joins each place to the next. It began on the clean wall's path, and on another too where PET-MAD found a lower one from other orders of the moving rows. The values in r²SCAN, PBEsol, LDA and HSE06 are single points on the main method's structures, stretched to each one's own lattice, which tend to agree better than separate relaxations would. Our DFT code's energies are on a shifted 2×2×1 k-mesh, at a cutoff of 540 eV (510 in HSE06). Its search for lower electronic states was on for each of those points, which were closed shells, without spin.", "numerical_checks": "For 55 cases in AlN, GaN and ZnO, a cell of 1.5 or 2 times the area, with longer columns, changed 54 bindings by 0.012 eV on average (7% of their mean size, and 0.15 eV at most, though some under 0.04 eV rose by half or more), and one by 0.22 eV, or 46% (GaN's N vacancy with a charge of +3, which took another form in the wider cell). But the barrier through the defect, less the clean wall's, fell in 46 of the 47 that have one, on average by about 100% of its mean size, and in nine enough to change its sign. For three defects in PbTiO₃, at 2.25 times the area, those two changes were 27% and 87%. For six at HfO₂'s Pbca wall, at twice the area, they were 7% and 104%, and for a charged vacancy the second changed sign. At another of HfO₂'s (010) walls three bindings fell by 8 to 38%, most for a charged vacancy that had held the wall partway through a step. So barriers, and such bindings, hold only for the cell that is named. Other walls of fluorites, and the niobates, hadn't been compared so. In 16 cases VASP's bindings on the same structures differed by 4% on average. Three times as many shaken copies changed none of 15 defects in AlN, HfO₂ and PbTiO₃ by over 1 meV, but shakes can miss a lower form altogether. Only fluorites can have had such starts, and the method says if they did. ", "series": ["The 180° wall on (11-20), the Y wall, in LiTaO₃, on its own relaxed lattice, with a defect at (0.25, 0.25, 0.25) of the non-polar parent's rhombohedral cell, in a supercell of 220 sites, changing the defect"], "lab_check": "No measured barrier or binding energy was found, nor any directly measured wall energy, so those are unchecked. The main method met all three marks on walls' structure, which were set beforehand. Across LiNbO₃'s Y wall Nb's shift changes by 55.5 pm, against an imaged 55 (1% more), and goes from −90% to +90% in 4.8 Å, against 2.6 to 5.2 (arXiv:1807.06525). The Y wall is 11% lower than the X wall, and is the one that real domains favour (as quoted in arXiv:1611.02059).", "doubts": ["Some of these results are doubtful; see the notes after them."], "frame": "The wall lies in the xy plane, with the domain A above it and B below, and a step moves it upwards, so that B grows. From the non-polar parent, A's cations are shifted against its anions towards +x, and B's towards −x, and at a 90° wall both towards +z as well. A row is a line of atoms along x.", "meanings": "The binding energy is how far the lowest of the wall's places lies below the defect deep in the domain that it prefers. It's about zero or negative for a defect that repels the wall. The highest climb is the largest rise from any place to a later one as the wall passes, where steps beyond those calculated are taken to have the clean barrier.", "binding_energy_eV": {"r²SCAN+rVV10": 0.042, "r²SCAN": 0.041, "PBEsol": 0.033, "LDA": 0.034, "HSE06": 0.041}, "energy_deep_in_B_less_that_deep_in_A_eV": {"r²SCAN+rVV10": 0.0, "r²SCAN": 0.0, "PBEsol": 0.0, "LDA": 0.001, "HSE06": 0.0}, "clean_wall's_barrier_eV": {"r²SCAN+rVV10": 0.13, "r²SCAN": 0.116, "PBEsol": 0.105, "LDA": 0.126, "HSE06": 0.099}, "barrier_of_the_step_through_the_defect_upwards_and_downwards_eV": {"r²SCAN+rVV10": [1.217, 1.235], "r²SCAN": [1.245, 1.259], "PBEsol": [1.105, 1.123], "LDA": [1.065, 1.091], "HSE06": [1.268, 1.282]}, "highest_climb_to_pass_the_defect_upwards_and_downwards_eV": {"r²SCAN+rVV10": [1.287, 1.244], "r²SCAN": [1.307, 1.265], "PBEsol": [1.167, 1.134], "LDA": [1.137, 1.103], "HSE06": [1.315, 1.282]}, "agreement": "The methods agree on the sign of the defect's binding energy to the wall, and span 21% of the largest value. The methods agree on the sign of the barrier of the step through the defect, as the mean of its two directions, less the clean wall's, and span 19% of the largest value. The methods agree on the sign of the highest climb to pass the defect, in the harder direction, less the clean wall's barrier, and span 17% of the largest value.", "as_the_wall_passes": {"states": ["defect deep in A", "wall 3.9 Å below the defect", "top of band 1", "wall 1.3 Å below the defect", "top of band 2", "wall 1.3 Å above the defect", "top of band 3", "wall 3.8 Å above the defect", "defect deep in B"], "energies_eV": {"r²SCAN+rVV10": [0.0, -0.042, 0.04, 0.028, 1.245, 0.01, 0.114, 0.009, 0.0], "r²SCAN": [0.0, -0.041, 0.029, 0.021, 1.266, 0.007, 0.1, 0.009, 0.0], "PBEsol": [0.0, -0.033, 0.038, 0.03, 1.135, 0.011, 0.091, 0.011, 0.0], "LDA": [0.0, -0.034, 0.052, 0.039, 1.103, 0.012, 0.109, 0.01, 0.001], "HSE06": [0.0, -0.041, 0.009, 0.006, 1.274, -0.008, 0.074, 0.006, 0.0]}}, "in_r²SCAN+rVV10": {"clean_wall_energy_mJ_per_m2": 84, "single_domain": {"lattice_Å": {"a": 5.117, "c": 13.766}, "change_of_polarisation_as_the_wall_passes_by_Berry_phases_µC_per_cm2": 121.4}, "deep_in_A": {"Ta in place of Li": {"distances_to_the_nearest_counter_ions_Å": [1.91, 1.92, 1.93, 2.05, 2.07, 2.11], "Bader_charge": 3.0}, "furthest_move_of_a_host_atom": "Ta, by 0.24 Å"}, "deep_in_B": {"Ta in place of Li": {"distances_to_the_nearest_counter_ions_Å": [1.91, 1.92, 1.93, 2.05, 2.07, 2.11], "Bader_charge": 3.0}, "furthest_move_of_a_host_atom": "Ta, by 0.24 Å"}, "at_the_lowest_of_the_wall's_places": {"Ta in place of Li": {"distances_to_the_nearest_counter_ions_Å": [1.91, 1.92, 1.93, 2.05, 2.07, 2.11], "Bader_charge": 3.0}, "furthest_move_of_a_host_atom": "Ta, by 0.21 Å"}}, "from_the_last_filled_level_to_the_first_empty_one_on_the_k-mesh_deep_in_A_deep_in_B_and_at_the_lowest_place_eV": {"r²SCAN+rVV10": [3.85, 3.85, 3.85], "HSE06": [4.81, 4.82, 4.81], "with_the_walls_and_no_defect": {"r²SCAN+rVV10": 4.18, "HSE06": 5.21}}, "structure_in_r²SCAN+rVV10": {"about": "The atoms within 3.9 Å of the defect at the lowest of the wall's places, in Å from it.", "atoms": ["Ta 0.000 0.000 0.000", "O -0.759 1.513 0.877", "O -0.740 -1.569 0.825", "O -0.701 0.005 -1.796", "O 1.434 0.148 1.455", "O 1.460 1.162 -0.895", "O 1.457 -1.396 -0.629", "Ta 3.032 -0.032 -0.050", "Ta 0.569 1.571 2.693", "Ta 0.579 1.501 -2.754", "Ta 0.591 -3.139 -0.031", "O -0.730 0.037 3.149", "O -0.684 2.719 -1.633", "O -0.729 -2.811 -1.558", "O -3.027 -0.209 1.581", "O -3.027 1.526 -0.705", "O -3.034 -1.319 -1.048", "Ta -1.803 -1.485 2.685", "Ta -1.838 3.062 -0.128", "Ta -1.820 -1.620 -2.682", "Li 2.038 -1.523 -2.603", "Li 2.231 2.908 -0.020", "Li 2.182 -1.491 2.555", "Li -2.440 -2.889 -0.037", "O 1.536 2.975 1.852", "Li -2.414 1.416 -2.629", "O 1.556 -3.147 1.595", "Li -2.480 1.486 2.554"]}, "notes_on_the_results": {"doubts": ["The potential steps by 0.01 V at the wall, and the periodic cell distorts that, which can move this charged defect's energies by about 0.02 eV."]}, "run_times": ["r²SCAN+rVV10 relaxation of the unit cell in our DFT code, with starts or steps proposed by the learned potential PET-MAD, and its Berry phases (10 atoms): 64 s on 8 vCPUs (AMD EPYC).", "r²SCAN+rVV10 relaxations and elastic bands of a clean wall in our DFT code, with starts or steps proposed by the learned potential PET-MAD (110 atoms): 1,452 s on 8 vCPUs (AMD EPYC).", "r²SCAN+rVV10 single points in our DFT code, with a search for lower electronic states, 3 runs (110 to 220 atoms): 702 to 2,916 s each on 16 vCPUs (AMD EPYC, Intel Xeon).", "r²SCAN+rVV10 relaxations and elastic bands of the clean wall in the defect's cell, in our DFT code, with starts or steps proposed by the learned potential PET-MAD (220 atoms): 5,614 s on 32 vCPUs (Intel Xeon).", "r²SCAN+rVV10 relaxations of the defect with the wall at one place, in our DFT code, with starts or steps proposed by the learned potential PET-MAD, 6 runs (220 atoms): 355 to 1,406 s each on 16 vCPUs (AMD EPYC, Intel Xeon).", "r²SCAN+rVV10 relaxations in our DFT code, where the defect's forms at the wall's places differed, from each other's: 16 s on 16 vCPUs (Intel Xeon).", "r²SCAN+rVV10 elastic bands of one step of the wall, in our DFT code, with starts or steps proposed by the learned potential PET-MAD, 3 runs (220 atoms): 2,729 to 3,323 s each on 16 vCPUs (AMD EPYC, Intel Xeon).", "r²SCAN relaxation of the unit cell in our DFT code, with starts or steps proposed by the learned potential PET-MAD, and its Berry phases (10 atoms): 80 s on 8 vCPUs (AMD EPYC).", "r²SCAN single points in our DFT code, with a search for lower electronic states, 2 runs (220 atoms): 2,292 to 5,690 s each on 16 vCPUs (AMD EPYC 9755, Intel Xeon).", "PBEsol relaxation of the unit cell in our DFT code, with starts or steps proposed by the learned potential PET-MAD, and its Berry phases (10 atoms): 60 s on 8 vCPUs (AMD EPYC).", "PBEsol single points in our DFT code, with a search for lower electronic states, 2 runs (220 atoms): 440 to 534 s each on 16 vCPUs (AMD EPYC, AMD EPYC 9755).", "LDA relaxation of the unit cell in our DFT code, with starts or steps proposed by the learned potential PET-MAD, and its Berry phases (10 atoms): 52 s on 8 vCPUs (AMD EPYC).", "LDA single points in our DFT code, with a search for lower electronic states, 2 runs (220 atoms): 271 to 417 s each on 16 vCPUs (AMD EPYC, Intel Xeon).", "HSE06 relaxation of the unit cell in our DFT code, with starts or steps proposed by the learned potential PET-MAD (10 atoms): 95 s on 8 vCPUs (AMD EPYC).", "HSE06 single points in our DFT code, with a search for lower electronic states, 2 runs (220 atoms): 123 to 219 s each on one H100."]}